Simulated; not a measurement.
{"formula": "Ca2NBr", "space_group": "R-3m", "property": "electric field gradients and quadrupole couplings", "method": {"name": "r²SCAN", "program": "dft", "known_error": "In our tests on 74 crystals, 83 quadrupole couplings of various elements lay typically 10% from the measured ones, and within 25% four times in five, though small ones can be far off."}, "notes": ["The gradients are for atoms at rest. Vzz is the tensor's principal value of largest size. A coupling is the size of eQVzz/h, for the isotope's tabulated quadrupole moment Q (Stone, IAEA, INDC(NDS)-0833, 2021).", "The remaining notes are on the crystal's structure and ground state.", "The gap in r²SCAN is typically 20 to 30% too narrow, by our tests."], "structure": {"cell": {"a": 3.701, "c": 20.581}, "sites": [["Ca", "6c", 0, 0, 0.2744], ["N", "3a", 0, 0, 0], ["Br", "3b", 0, 0, 0.5]], "relaxed_in": "r²SCAN", "starting_structure": "a calculated one from the Materials Project"}, "values": {"sites": {"Ca": {"Vzz_1e21_V_per_m2": 1.96, "asymmetry": 0.0, "isotope": "43Ca", "quadrupole_coupling_size_MHz": 1.93, "highest_NQR_line_MHz": 0.413}, "N": {"Vzz_1e21_V_per_m2": 0.97, "asymmetry": 0.0, "isotope": "14N", "quadrupole_coupling_size_MHz": 0.48, "highest_NQR_line_MHz": 0.36}, "Br": {"Vzz_1e21_V_per_m2": 9.85, "asymmetry": 0.0, "Vzz_axis": "along c", "isotope": "79Br", "quadrupole_coupling_size_MHz": 73.5, "highest_NQR_line_MHz": 36.8}}}, "ground_state": {"method": "r²SCAN", "program": "dft", "energy_above_hull_meV_per_atom": 0, "magnetic_order": "none"}, "notes_on_the_results": {"notes": ["By Löwdin's projections, Br's p orbital along the axis of Vzz holds 1.77 electrons, and the two across it 1.85 each on average. These counts move charge from anions to cations, so they compare only between sites with like neighbours, and to about 0.03 electron. In our tests an imbalance of under 0.2 electron followed the gradient poorly."]}, "run_times": {"this_property": ["r²SCAN single point with electric field gradients (4 atoms, 500 k-points): 4 s on 4 vCPUs (AMD EPYC).", "r²SCAN single point (4 atoms, 500 k-points): 4 s on 4 vCPUs (AMD EPYC).", "Together these used 32 vCPU-seconds."]}}